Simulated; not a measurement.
{"formula": "V12Ni", "space_group": "R-3m", "property": "relaxed structure and formation energy", "method": {"name": "r²SCAN", "program": "dft", "known_error": "On magnetic metals in our tests, it missed measured formation enthalpies by 0.08 eV per atom and volumes by 2% on average. Its competing phases and elements may have used any of our builds. Put on one zero, their energies agreed within 0.13 meV per atom in nine of ten, but about one magnetic run in fifty ended in another state."}, "notes": ["A learned potential took the relaxation's first steps, and DFT finished it. No distortion of lower symmetry was looked for, except any that an order of spins or orbitals brings, so the crystal may be unstable against one.", "The hull is built from a list of measured and predicted phases of these elements, in the same method. Most of those were relaxed by a learned potential and then loosely by DFT, which in a few left the potential's cell as it was.", "In our tests the cohesive energies of 22 transition metals missed by 0.4 eV per atom on average, and a compound carries its elements' errors in proportion.", "The states at the Fermi level are averaged over about 0.1 eV.", "A label such as V1 counts that element's sites, in the structure's order.", "The formation energy is relative to bcc V and ferromagnetic fcc Ni.", "Our list of phases has no other structure of this formula, so none was compared.", "r²SCAN can give a metal moments that are too large, or that the real one lacks, and can choose the wrong order."], "caution": "Some of these results are doubtful; see the notes after them.", "structure": {"cell": {"a": 4.771, "c": 26.634}, "sites": [["V", "6c", 0, 0, 0.1668], ["V", "6c", 0, 0, 0.3495], ["V", "6c", 0, 0, 0.4572], ["V", "18h", 0.1646, 0.8354, 0.7426], ["Ni", "3a", 0, 0, 0]], "relaxed_in": "r²SCAN", "before_relaxation": {"source": "a calculated one from the Open Quantum Materials Database", "space_group": "R-3m", "cell": {"a": 4.76, "c": 26.38}, "sites": [["V", "6c", 0, 0, 0.1666], ["V", "6c", 0, 0, 0.3497], ["V", "6c", 0, 0, 0.4581], ["V", "18h", 0.1643, 0.8357, 0.7432], ["Ni", "3a", 0, 0, 0]]}}, "values": {"formation_energy_eV_per_atom": 0.047, "energy_above_hull_meV_per_atom": 99, "cohesive_energy_eV_per_atom": 4.62, "band_gap_eV": 0.0, "states_at_fermi_level_per_eV_per_atom": 0.72, "unenhanced_sommerfeld_coefficient_mJ_per_K2_per_mol_of_atoms": 1.69, "density_g_per_cm3": 6.36, "volume_Å3_per_atom": 13.46, "magnetic_order": "ferrimagnetic", "kind_of_order_is_decided_in_this_method": false, "net_moment_μB_per_formula_unit": 1.17, "dimensions_of_bonding": 3, "is_polar": false, "nearest_neighbours_Å": {"V–V": 2.28, "V–Ni": 2.46}, "neighbours": {"V1": "15 V at 2.75 to 2.98 Å", "V2": "3 Ni at 2.79 Å and 13 V (3 at 2.81, 7 at 2.87 and 3 at 2.89 Å)", "V3": "14 V (1 at 2.28 and 13 at 2.71 to 2.98 Å)", "V4": "11 V (4 at 2.36 to 2.41 and 7 at 2.71 to 2.87 Å) and 1 Ni at 2.46 Å [icosahedron]", "Ni": "12 V (6 at 2.46 and 6 at 2.79 Å) [icosahedron]"}, "lowest_mixture_of_other_formulas": [{"formula": "V", "share_of_atoms": 0.692}, {"formula": "V3Ni", "space_group": "Pm-3n", "share_of_atoms": 0.308, "formation_energy_eV_per_atom": -0.17, "structure_is_from": "the Materials Project"}], "energy_above_that_mixture_meV_per_atom": 99}, "notes_on_the_results": {"notes": ["The magnetic order is undecided, since the lowest states are too close to rank with confidence."]}, "run_times": {"relaxation_and_ground_state": ["The learned potential PET-OMat, first guess at the structure, which DFT may not use (13 atoms): 12 s on 4 vCPUs (AMD EPYC).", "r²SCAN single point, 5 runs (13 atoms, spin-polarised): from 55 s to 6.8 min (both of those: 256 k-points, light settings) on 4 vCPUs, summing to 16 min.", "r²SCAN relaxation (13 atoms, 256 k-points, spin-polarised, 6 steps): 21 s on 16 vCPUs (Intel Xeon 6975P-C).", "r²SCAN relaxation (13 atoms, 578 k-points, spin-polarised, 5 steps): 61 s on 4 vCPUs (AMD EPYC 9R45).", "r²SCAN single point, 11 runs (13 atoms): from 12 s (256 k-points, light settings) to 3.1 min (256 k-points, spin-polarised, light settings) on 4 vCPUs, summing to 10 min.", "r²SCAN single point (13 atoms, 578 k-points, spin-polarised): 12 s on 16 vCPUs (AMD EPYC).", "r²SCAN single point with band energies (13 atoms, 578 k-points, bands at 154 k-points, spin-polarised): 2.4 min on 4 vCPUs (Intel Xeon 6975P-C).", "Together these used 2.1 vCPU-hours."]}}